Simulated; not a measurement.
{"formula": "GaNb4S8", "space_group": "F-43m", "property": "relaxed structure and ground state", "method": {"name": "BEEF-vdW", "program": "VASP 6.6.1", "in_general": "The crystal is relaxed with density functional theory in VASP, a plane-wave PAW code, using BEEF-vdW, a nonlocal van der Waals functional that was trained on molecules, solids and surfaces, with spin. DFT starts from a learned potential's guess (PET-MAD or PET-OMat) where that lies near the starting structure, and from the starting structure too where the guess goes far. A few collinear magnetic orders are tried wherever a moment survives, and the relaxation keeps the starting symmetry unless such an order lowers it. All this is at 0 K, for perfectly ordered crystals, without zero-point energy, spin–orbit coupling or a Hubbard U. VASP gives the energies, forces and stresses, and our own optimiser moves the atoms and the cell, with the stress corrected for the finite cutoff."}, "values": {"volume_Å3_per_atom": 19.8, "density_g_per_cm3": 4.5, "formation_energy_eV_per_atom": -1.023, "band_gap_eV": 0.0, "magnetic_order": "none"}, "structure": {"cell": {"a": 10.098}, "sites": [["Ga", "4a", 0, 0, 0], ["Nb", "16e", 0.3952, 0.3952, 0.3952], ["S", "16e", 0.1333, 0.1333, 0.1333], ["S", "16e", 0.6317, 0.6317, 0.6317]], "relaxed_in": "BEEF-vdW", "starting_structure": "a measured one from the Crystallography Open Database", "before_relaxation": {"space_group": "F-43m", "cell": {"a": 9.985}, "sites": [["Ga", "4a", 0, 0, 0], ["Nb", "16e", 0.3946, 0.3946, 0.3946], ["S", "16e", 0.1329, 0.1329, 0.1329], ["S", "16e", 0.6328, 0.6328, 0.6328]]}}, "measured": ["Measured at 293 K: a = 9.985 Å (Pocha et al., Journal of the American Chemical Society, 2005; COD 4100183). The relaxed volume is 3.4% larger. In the measured cell, the relaxed fractional coordinates put every atom within 0.02 Å of its measured place."], "notes_on_the_results": {"notes": ["Relaxed GaNb₄S₈: space group F-43m, 13 atoms in the primitive cell, 19.80 Å³ per atom, 4.50 g/cm³", "Neighbours: Ga has 4 S at 2.33 Å [GaS₄ tetrahedron]. Nb has 6 S (3 at 2.42 and 3 at 2.68 Å) and 3 Nb at 2.99 Å [NbS₆ octahedron, uneven bonds, angles 77 to 102°]. S1 has 1 Ga at 2.33 Å and 3 Nb at 2.68 Å. S2 has 3 Nb at 2.42 Å.", "Formation energy: −1.023 eV per atom, from α-Ga (space group Cmce), bcc Nb (space group Im-3m) and orthorhombic S₈ (space group Fddd).", "Magnetism: no moments. No lower state came from starting with parallel spins. The first, coarse run had moments, which died in the relaxation.", "Band gap (BEEF-vdW): none, so it is a metal. The density of states at the Fermi level, averaged over about 0.1 eV, is 0.57 per eV per atom."]}, "run_times": {"this_calculation": ["VASP, BEEF-vdW single point, 4 runs (13 atoms): from 52 s (16 k-points, spin-polarised, light settings) to 2.3 min (5×5×5 k-mesh, light settings) on 16 vCPUs, summing to 6.4 min.", "The learned potential PET-OMat, finite-difference Hessian to precondition DFT's relaxation, 2 runs (13 atoms): 9 s each on 4 vCPUs (Intel Xeon).", "VASP, BEEF-vdW relaxation, 2 runs (13 atoms, 4×4×4 k-mesh, spin-polarised, 4 steps): 7.2 min each on 16 vCPUs (AMD EPYC).", "VASP, BEEF-vdW single point with band energies (13 atoms, 6×6×6 k-mesh, bands at 32 k-points): 5.3 min on 16 vCPUs (AMD EPYC).", "Together these used 7.0 vCPU-hours."]}}